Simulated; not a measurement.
{"material": "amorphous Hf₃₇Si₃₇Zr₂₆ oxynitride with 6% N", "family": "amorphous high-κ oxides", "design": {"base": "Zr", "second": "Si", "second_percent": 37, "third": "Hf", "third_percent": 37, "fourth": null, "fourth_percent": 0, "nitrogen": 6}, "nominal_atomic_percent": {"Hf": 12.58, "N": 3.96, "O": 62.05, "Si": 12.58, "Zr": 8.84}, "method": "One cell of this glass, which learned potentials quenched from the melt and DFT then relaxed. One cell's values scatter about the glass's. Springs kept the hot anions from pairing. So fast a quench leaves more disorder than a real glass has, and the composition may really crystallise or unmix. VASP then calculated the cells in r²SCAN+rVV10 at one k-point, without spin. A cell counts as relaxed if no force is over 0.15 eV/Å. A learned potential proposes how the ions follow a strain or a field, and directions in which it slides are pinned. That can leave one cell's modulus a fifth too high. The moduli are Voigt's averages, an upper bound. Neighbours are counted within 1.32 times the cation's usual distance to its three nearest anions, and their means are over the cations. The mean bond length averages each kind of bond's median. The formation energy is from the elements' crystals and molecules, whose runs had their own cutoff and k-meshes, with no correction. The electrons' responses are plain r²SCAN's. The spectrum is of independent electrons on a finer mesh, with the empty bands raised by HSE06's shift. Tauc's line is fitted where α is 30,000 to 200,000 per cm, and no gap is given where it ends well below the cells' lowest transitions. The index is at 633 nm, from ε∞ in a finite field, with that spectrum's dispersion.", "check_against_measurements": {"summary": "Against measurements on dense films and bulk glasses of oxides and oxynitrides, this method's mean error, and its root-mean-square error in a change, were: density 1% low and 5% (45 cases); Young's modulus 18% low and 21% (29 cases); index 1% high and 3% (34 cases); dielectric constant κ 3% low and 37% (76 cases); Tauc gap 13% low and 23% (31 cases, and 1 with no value). Over amorphous materials of all sorts, they were 1% high and 2% for 50 bond lengths, and 1% high and 13% for 53 coordination numbers. No formation energy or thermal conductivity was compared.", "properties": {"density": {"bar": "met", "least_change_taken_as_resolved": "12%"}, "Young's modulus": {"bar": "missed, with an error in a change of 21% (23% among films), against a bar of 11% and 64% for predicting no change", "least_change_taken_as_resolved": "26%"}, "refractive index": {"bar": "missed, with an error in a change of 4.1% among films, against a bar of 3.5% and 19% for predicting no change", "least_change_taken_as_resolved": "7%"}, "dielectric constant κ": {"bar": "missed, with an error in a change of 37% (45% among films), against a bar of 15% and 90% for predicting no change", "least_change_taken_as_resolved": "57%"}, "Tauc gap": {"bar": "missed, with an error in a change of 23%, against a bar of 9% and 39% for predicting no change", "least_change_taken_as_resolved": "26%"}, "mean bond length": {"bar": "missed, with an error in a change of 2.7% among films, against a bar of 2% and 22% for predicting no change", "least_change_taken_as_resolved": "4%"}, "mean coordination number": {"bar": "missed, with an error in a change of 13% (15% among films), against a bar of 10% and 69% for predicting no change", "least_change_taken_as_resolved": "17%"}}}, "atoms_in_the_cell": {"Hf": 12, "N": 4, "O": 60, "Si": 12, "Zr": 9}, "density_g_per_cm3": 5.553, "youngs_modulus_gpa": 94.4, "mean_coordination": 5.152, "mean_bond_length_angstrom": 1.963, "formation_energy_ev_per_atom": -3.264, "static_dielectric_constant": 11.503, "refractive_index": 1.908, "tauc_gap_ev": 5.038, "bulk_modulus_gpa": 79.804, "shear_modulus_gpa": 36.228, "electronic_dielectric_constant": 3.539, "hse06_gap_between_levels_at_gamma_ev": 4.921, "failures": [], "structure_from_the_learned_potential": {"cubic_cell_side_angstrom": 10.911, "positions_angstrom": {"Hf": [[5.482, 3.139, 2.368], [8.409, 9.184, 6.685], [3.22, 3.697, 5.697], [0.174, 7.735, 6.881], [10.776, 8.767, 3.718], [3.044, 0.059, 3.72], [9.591, 6.552, 0.195], [6.408, 2.89, 5.532], [0.224, 4.113, 7.848], [9.44, 2.327, 3.852], [2.694, 6.703, 4.486], [7.889, 5.245, 3.502]], "N": [[3.516, 0.224, 10.774], [10.016, 8.881, 5.516], [1.513, 2.995, 6.718], [5.019, 10.223, 7.52]], "O": [[1.983, 8.895, 0.64], [5.682, 6.446, 7.158], [6.453, 5.035, 2.075], [0.125, 2.946, 2.719], [7.614, 4.922, 7.956], [9.664, 4.436, 4.104], [1.73, 0.407, 1.902], [4.426, 5.197, 9.119], [2.591, 7.203, 2.572], [3.655, 2.585, 9.34], [10.766, 1.436, 5.034], [7.822, 10.451, 0.49], [5.746, 1.018, 5.269], [6.703, 9.49, 5.469], [6.685, 10.026, 2.595], [1.35, 4.778, 9.271], [6.982, 3.595, 10.019], [0.58, 6.755, 0.883], [4.081, 9.953, 5.167], [3.801, 1.872, 2.605], [8.085, 7.23, 6.738], [9.468, 5.024, 9.789], [7.537, 9.805, 8.768], [9.838, 8.772, 8.109], [8.995, 8.304, 10.587], [2.001, 7.972, 5.914], [4.492, 4.161, 0.856], [10.796, 5.811, 6.958], [7.314, 3.137, 3.559], [9.724, 2.667, 8.046], [9.196, 0.275, 7.13], [4.916, 3.263, 6.935], [1.54, 9.765, 3.873], [4.832, 3.552, 4.354], [7.126, 4.984, 5.476], [4.571, 7.232, 4.498], [1.494, 0.858, 9.096], [8.469, 2.389, 5.667], [7.32, 6.117, 10.478], [3.951, 10.004, 2.122], [5.515, 9.311, 10.223], [7.555, 7.17, 3.795], [9.855, 10.76, 9.883], [6.15, 1.664, 1.307], [7.103, 2.014, 7.55], [3.644, 7.625, 8.104], [9.337, 9.226, 2.41], [3.23, 6.495, 0.152], [2.145, 4.752, 4.235], [8.801, 0.829, 2.733], [1.557, 0.14, 6.577], [1.341, 9.002, 8.188], [3.307, 5.536, 6.546], [1.939, 2.503, 0.09], [1.801, 4.51, 1.526], [5.531, 7.568, 1.702], [0.424, 6.858, 3.927], [9.307, 5.692, 1.948], [2.425, 1.774, 4.671], [5.909, 0.818, 9.621]], "Si": [[5.48, 10.485, 5.91], [2.679, 10.295, 1.024], [1.235, 1.566, 5.843], [8.611, 9.781, 10.099], [7.851, 4.862, 9.552], [8.686, 1.82, 7.177], [8.232, 10.375, 2.122], [4.23, 6.159, 7.786], [5.899, 10.214, 8.956], [2.684, 1.428, 9.986], [2.14, 7.317, 1.043], [7.151, 5.951, 6.786]], "Zr": [[3.046, 9.252, 7.156], [5.527, 10.801, 0.777], [0.296, 5.129, 2.843], [0.097, 10.64, 8.268], [5.467, 6.036, 0.568], [1.969, 2.525, 2.083], [5.643, 2.71, 8.839], [5.983, 8.229, 3.541], [2.815, 4.453, 10.493]]}}, "structure_relaxed_by_dft": {"cubic_cell_side_angstrom": 10.888, "positions_angstrom": {"Hf": [[5.491, 3.133, 2.346], [8.391, 9.15, 6.669], [3.208, 3.688, 5.677], [0.178, 7.705, 6.878], [10.766, 8.761, 3.716], [3.075, 0.059, 3.721], [9.562, 6.53, 0.181], [6.381, 2.89, 5.513], [0.2, 4.098, 7.853], [9.417, 2.342, 3.842], [2.684, 6.686, 4.492], [7.871, 5.251, 3.491]], "N": [[3.489, 0.215, 10.742], [10.024, 8.874, 5.524], [1.497, 2.994, 6.697], [5.015, 10.212, 7.508]], "O": [[1.961, 8.868, 0.645], [5.666, 6.45, 7.136], [6.436, 5.04, 2.071], [0.124, 2.95, 2.716], [7.56, 4.879, 7.946], [9.642, 4.441, 4.102], [1.732, 0.415, 1.916], [4.44, 5.174, 9.096], [2.572, 7.163, 2.567], [3.636, 2.585, 9.32], [10.733, 1.422, 5.02], [7.811, 10.44, 0.492], [5.693, 1.018, 5.232], [6.705, 9.478, 5.457], [6.66, 10.025, 2.597], [1.362, 4.791, 9.237], [6.984, 3.564, 10.03], [0.577, 6.712, 0.863], [4.083, 9.895, 5.16], [3.836, 1.832, 2.584], [8.088, 7.19, 6.728], [9.473, 4.987, 9.742], [7.529, 9.792, 8.754], [9.812, 8.732, 8.097], [8.987, 8.295, 10.581], [1.997, 7.955, 5.915], [4.496, 4.147, 0.843], [10.767, 5.773, 6.928], [7.304, 3.14, 3.546], [9.698, 2.633, 8.029], [9.146, 0.259, 7.103], [4.886, 3.265, 6.916], [1.566, 9.739, 3.877], [4.812, 3.543, 4.326], [7.098, 4.966, 5.458], [4.562, 7.197, 4.477], [1.466, 0.894, 9.058], [8.438, 2.385, 5.648], [7.336, 6.099, 10.45], [3.941, 9.969, 2.112], [5.511, 9.293, 10.213], [7.548, 7.173, 3.805], [9.85, 10.746, 9.857], [6.182, 1.671, 1.285], [7.063, 2.005, 7.524], [3.627, 7.613, 8.102], [9.308, 9.216, 2.424], [3.228, 6.472, 0.148], [2.136, 4.737, 4.216], [8.776, 0.845, 2.727], [1.58, 0.139, 6.551], [1.332, 8.993, 8.188], [3.291, 5.529, 6.531], [1.939, 2.498, 0.112], [1.806, 4.495, 1.524], [5.528, 7.561, 1.694], [0.426, 6.851, 3.936], [9.278, 5.689, 1.94], [2.413, 1.786, 4.636], [5.88, 0.833, 9.605]], "Si": [[5.47, 10.461, 5.897], [2.661, 10.269, 1.026], [1.232, 1.566, 5.819], [8.602, 9.77, 10.081], [7.848, 4.825, 9.537], [8.647, 1.804, 7.157], [8.209, 10.368, 2.121], [4.218, 6.15, 7.772], [5.891, 10.201, 8.944], [2.66, 1.427, 9.965], [2.132, 7.29, 1.036], [7.129, 5.929, 6.773]], "Zr": [[3.033, 9.245, 7.152], [5.509, 10.794, 0.783], [0.297, 5.124, 2.839], [0.09, 10.62, 8.229], [5.458, 6.033, 0.553], [1.981, 2.525, 2.119], [5.621, 2.729, 8.822], [5.964, 8.221, 3.536], [2.805, 4.426, 10.475]]}}, "run_times": ["melt and quench on the learned potential PET-MAD-S 1.6 (with VASP's single points, to correct its pressure), 6 runs (97 to 103 atoms): 3,352 to 5,430 s each on 4 vCPUs (Intel Xeon).", "r²SCAN+rVV10 relaxation in VASP, 6 runs (97 to 103 atoms): 349 to 503 s each on 16 vCPUs (AMD EPYC, Intel Xeon).", "r²SCAN response to a field in VASP, 4 runs (97 to 103 atoms): 1,400 to 2,302 s each on 16 vCPUs (AMD EPYC).", "r²SCAN+rVV10 force constants in VASP, 4 runs (97 to 103 atoms): 535 to 750 s each on 16 vCPUs (AMD EPYC).", "r²SCAN+rVV10 elastic constants in VASP, 6 runs (97 to 103 atoms): 864 to 1,276 s each on 16 vCPUs (AMD EPYC).", "HSE06 levels in VASP, 4 runs (97 to 103 atoms): 212 to 409 s each on 16 vCPUs (AMD EPYC).", "r²SCAN optical spectrum in VASP, 4 runs (97 to 103 atoms): 563 to 896 s each on 16 vCPUs (AMD EPYC, Intel Xeon)."]}